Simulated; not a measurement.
{"formula": "KDyS2", "space_group": "R-3m", "property": "Seebeck coefficient against doping and temperature", "of": {"carriers": "holes"}, "method": {"name": "Boltzmann equation at a constant relaxation time, on r²SCAN's bands with spin–orbit coupling and without rVV10", "program": "VASP 6.6.1 and BoltzTraP2 26.3.1", "known_error": "In our only tests with gaps over 1 eV in r²SCAN, on three oxides and TiCoSb, whose gaps reach 2.2 eV, it fell short of all 14 measured coefficients, typically by a third."}, "notes": ["The bands are VASP's, with its own PAW files, since our DFT code can't give spin–orbit coupling with the PAW files that we made to hold 4f in the core. So their gap without the coupling can differ from the ground state's.", "BoltzTraP2 interpolated the bands from 231 k-points that symmetry leaves distinct, and misses further points near the edges by about 1 meV.", "Each mass is that of one parabolic band with as many holes and the same conductivity or Seebeck coefficient.", "The values without an axis are for grains of all orientations side by side.", "While one sign of carrier conducts, the coefficient depends on how the relaxation time changes with energy, and not on its length. The second set of values has scattering in proportion to the density of states, which in doped crystals missed measurements by more, nearly always falling short, and sometimes had the wrong sign.", "Doping only moves the Fermi level in the static crystal's bands, which is crude at 10²¹ per cm³. Phonon drag and polarons are left out, and whether the crystal can be so doped or so heated isn't calculated.", "The remaining notes are on the crystal's structure and ground state.", "Dy is calculated as trivalent, with its 4f electrons held in the core, so their moment and levels are left out. Its PAW file is pslibrary's, regenerated with an added f projector that was set by agreement with VASP.", "The gap in r²SCAN+rVV10 is usually too narrow, but the 4f levels that are left out, above all Pr's and Tb's, can really lie inside a wide gap, and make the real one narrower still."], "caution": "Some of these results are doubtful; see the notes after them.", "structure": {"cell": {"a": 4.016, "c": 21.791}, "sites": [["K", "3a", 0, 0, 0], ["Dy", "3b", 0, 0, 0.5], ["S", "6c", 0, 0, 0.2347]], "relaxed_in": "r²SCAN+rVV10", "starting_structure": "a measured one from the Crystallography Open Database"}, "values": {"net_doping_per_cm3": [1e+18, 1e+19, 1e+20, 1e+21], "seebeck_coefficient_microvolt_per_K": {"300 K": [497, 305, 152, 48], "600 K": [632, 435, 249, 105], "900 K": [711, 513, 320, 158]}, "seebeck_coefficient_with_scattering_by_density_of_states_microvolt_per_K": {"300 K": [406, 215, 67, 7], "600 K": [527, 331, 151, 28], "900 K": [603, 405, 215, 62]}, "seebeck_coefficient_by_axis_microvolt_per_K": {"a": {"300 K": [498, 306, 154, 46], "600 K": [632, 436, 250, 100], "900 K": [708, 511, 318, 154]}, "c": {"300 K": [485, 291, 125, 79], "600 K": [622, 426, 246, 170], "900 K": [739, 542, 353, 209]}}, "conductivity_over_relaxation_time_1e18_per_ohm_m_s": {"300 K": [0.032, 0.32, 2.8, 20], "600 K": [0.025, 0.25, 2.4, 18], "900 K": [0.02, 0.2, 1.9, 16]}, "conductivity_over_relaxation_time_by_axis_1e18_per_ohm_m_s": {"a": {"300 K": [0.045, 0.44, 3.8, 29], "600 K": [0.035, 0.35, 3.3, 25], "900 K": [0.028, 0.28, 2.7, 22]}, "c": {"300 K": [0.0077, 0.075, 0.61, 2.7], "600 K": [0.0051, 0.051, 0.46, 3.5], "900 K": [0.0043, 0.043, 0.42, 3.9]}}, "fermi_level_below_the_valence_band_top_eV": {"300 K": [-0.08, -0.02, 0.06, 0.22], "600 K": [-0.24, -0.12, 0.01, 0.2], "900 K": [-0.43, -0.25, -0.06, 0.16]}, "conductivity_mass_in_electron_masses": {"300 K": [0.87, 0.89, 1.0, 1.4], "600 K": [1.1, 1.1, 1.2, 1.6], "900 K": [1.4, 1.4, 1.5, 1.8]}, "seebeck_mass_in_electron_masses": {"300 K": [1.0, 1.1, 1.3, 1.6], "600 K": [1.5, 1.5, 1.6, 1.9], "900 K": [1.8, 1.8, 1.9, 2.2]}, "highest_power_factor_over_relaxation_time_1e10_W_per_m_K2_s": {"300 K": 7.8, "600 K": 20, "900 K": 40}, "doping_at_that_power_factor_per_cm3": {"300 K": 3e+20, "600 K": 5e+20, "900 K": 1e+21}, "seebeck_coefficient_at_that_power_factor_microvolt_per_K": {"300 K": 102, "600 K": 137, "900 K": 158}, "gap_of_these_bands_eV": 2.62}, "ground_state": {"method": "r²SCAN+rVV10", "program": "our DFT code", "energy_above_hull_meV_per_atom": 0, "magnetic_order_without_4f_moments": "none"}, "notes_on_the_results": {"notes": ["The bands have a gap of 2.62 eV, against a gap of 2.68 eV without spin–orbit coupling. The 4f electrons of Dy are held in the core. That leaves out their moments, which would scatter the carriers, and their levels, which may lie in the gap and trap them.", "Within 0.3 eV of their top, the valence bands have maxima at Γ (one valley) and at Γ (one valley, 0.09 eV lower).", "The highest power factor is sought among the dopings of 10¹⁷ to 10²¹ per cm³ that give the coefficient the carriers' own sign, and leave the Fermi level within 0.5 eV of the gap. At 900 K it is still rising at one of those limits.", "The remaining notes are on the crystal's structure and ground state.", "Learned potentials relaxed some other structures of this formula and put them higher, and DFT didn't calculate them, so one may still be lower."]}, "run_times": {"this_property": ["VASP, r²SCAN single point, 2 runs (4 atoms): 12 s (49 k-points, light settings) and 43 s (242 k-points) on 4 vCPUs.", "VASP, r²SCAN single point with band energies (4 atoms, 108 k-points, bands at 77 k-points): 45 s on 4 vCPUs (Intel Xeon).", "VASP, r²SCAN+SOC single point with band energies, 3 runs (4 atoms, 108 k-points): from 5.5 min (bands at 50 k-points) to 11 min (bands at 133 k-points) on 4 vCPUs (Intel Xeon), summing to 24 min.", "BoltzTraP2, band interpolation and Boltzmann transport (4 atoms, 4 bands, 231 irreducible k-points): 5 s on 4 vCPUs (Intel Xeon).", "BoltzTraP2, band interpolation and search for valleys (4 atoms, 4 bands, 231 irreducible k-points): 4 s on 4 vCPUs (Intel Xeon).", "Together these used 1.7 vCPU-hours."]}}